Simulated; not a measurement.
{"formula": "Y2FeC4", "space_group": "Ibam", "property": "surface energy and work function", "of": {"face": "(0 1 1)", "termination": "C, with YC at 0.26 Å beneath it as cut"}, "method": {"name": "r²SCAN on a slab", "program": "dft"}, "notes": ["Those differ slightly, which adds to the error of any difference between the runs, and can by itself fail a check.", "The cut breaks 29.6 Y–C (2.51 to 2.90 Å), 12.3 Y–Y (3.44 to 3.64 Å), 4.9 Fe–C (1.91 Å), 4.9 Y–Fe (3.16 Å) and 2.5 Fe–Fe (2.50 Å) bonds per nm², for the two new faces together.", "The slab is bare and stoichiometric. A learned potential (PET-OMat) chose its cut and starting positions, from which r²SCAN relaxed it.", "The remaining notes are on the crystal's structure and ground state.", "r²SCAN puts the magnetic metals Cr, Fe and Co too low in energy beside many of their compounds, so one that has been made can seem unstable, most of all where that element is among its competing phases."], "caution": "Some of these results are doubtful; see the notes after them.", "values": {"surface_energy_J_per_m2": null, "work_function_eV": null}, "structure": {"cell": {"a": 7.452, "b": 9.663, "c": 5.009}, "sites": [["Y", "8j", 0.1579, 0.3559, 0], ["Fe", "4a", 0, 0, 0.25], ["C", "8j", 0.1638, 0.6286, 0], ["C", "8j", 0.1648, 0.0777, 0]], "relaxed_in": "r²SCAN", "starting_structure": "a calculated one from the Materials Project", "slab": {"atoms": 84, "thickness_A": 13.3, "surface_cell": {"a": 6.6, "b": 12.43, "gamma": 81.6}}}, "ground_state": {"method": "r²SCAN", "program": "dft", "energy_above_hull_meV_per_atom": 6, "magnetic_order": "antiferromagnetic"}, "notes_on_the_results": {"notes": ["The slab, or the cell that it's set against, may not have kept the crystal's state of spins and orbitals. So its figures are unreliable, and none is given as a value.", "The remaining notes are on the crystal's structure and ground state.", "DFT often gives a metal weak moments that the real one lacks, so this one's may not be real."], "on_the_method": {"known_error": "None applies, since it gives no value."}}, "run_times": {"this_property": ["The learned potential PET-OMat, first guess at the structure, which DFT may not use (28 atoms): 7 s on 4 vCPUs (AMD EPYC).", "The learned potential PET-OMat, screening and relaxations of candidate slabs, 4 runs: from 2.2 min (at most 96 atoms, 1 face) to 4.4 min (at most 181 atoms, 5 faces) on 16 vCPUs, summing to 12 min.", "r²SCAN relaxation in a fixed cell, 3 runs (spin-polarised, cell with vacuum): from 1.9 min (28 atoms, 64 k-points, 6 steps) to 2.4 min (84 atoms, 24 k-points, 7 steps) on 16 vCPUs (AMD EPYC), summing to 6.4 min.", "r²SCAN single point, 5 runs (spin-polarised): from 2.4 min (28 atoms, 121 k-points, cell with vacuum) to 5.0 min (84 atoms, 44 k-points, cell with vacuum) on 16 vCPUs (AMD EPYC), summing to 17 min.", "r²SCAN single point with band energies, 2 runs (spin-polarised, cell with vacuum): 3.2 min (28 atoms, 121 k-points, bands at 26 k-points) and 4.5 min (84 atoms, 44 k-points, bands at 18 k-points) on 16 vCPUs (AMD EPYC).", "r²SCAN relaxation in a fixed cell, with its SCF unconverged (84 atoms, 18 k-points, spin-polarised, cell with vacuum): 35 min on 16 vCPUs (AMD EPYC).", "r²SCAN relaxation in a fixed cell (84 atoms, 18 k-points, spin-polarised, cell with vacuum, 9 steps): 6.1 h on 32 vCPUs (Intel Xeon).", "r²SCAN single point (84 atoms, 45 k-points, spin-polarised, cell with vacuum): 15 min on 32 vCPUs (AMD EPYC).", "Together these used 226 vCPU-hours.", "These runs were for 3 cuts of its faces together."]}}